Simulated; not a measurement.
{"material": "amorphous Ge₃₉Sb₃₁Te₃₀", "family": "selector and phase-change alloys", "design": {"base": "Ge", "second": "Te", "second_percent": 30, "third": "Sb", "third_percent": 31, "fourth": null, "fourth_percent": 0}, "nominal_atomic_percent": {"Ge": 39.0, "Sb": 31.0, "Te": 30.0}, "method": "One cell of this glass, which learned potentials quenched from the melt and DFT then relaxed. One cell's values scatter about the glass's. The melts were cooled under a load, which was chosen to bring six trial glasses near their measured densities. So fast a quench leaves more disorder than a real glass has, and the composition may really crystallise or unmix. VASP then calculated the cells in r²SCAN+rVV10 at one k-point, without spin. A cell counts as relaxed if no force is over 0.15 eV/Å. A learned potential proposes how the ions follow a strain or a field, and directions in which it slides are pinned. That can leave one cell's modulus a fifth too high. The moduli are Voigt's averages, an upper bound. Neighbours are counted within 0.4 Å of the sum of their covalent radii but not across four-membered rings, and their means are over the atoms. The mean bond length averages each kind of bond's median. The formation energy is from the elements' crystals and molecules, whose runs had their own cutoff and k-meshes, with no correction. The electrons' responses are plain r²SCAN's. The spectrum is of independent electrons on a finer mesh, with the empty bands raised by HSE06's shift. Tauc's line is fitted where α is 100,000 to 400,000 per cm. The index is at 1550 nm, from that spectrum alone. The index leaves out the defects' absorption, below the Tauc gap or under 0.25 eV in r²SCAN. A nearly gapless cell's index can be a fifth from the others'.", "check_against_measurements": {"summary": "Against measurements on chalcogenide films and glasses, this method's mean error, and its root-mean-square error in a change, were: density 3% low and 4% (32 cases, and 1 with no value); Young's modulus 14% low and 20% (32 cases); index 7% high and 11% (18 cases); dielectric constant κ 4% high and 24% (8 cases, and 2 with no value); Tauc gap 22% low and 29% (27 cases). Over amorphous materials of all sorts, they were 1% high and 2% for 50 bond lengths, and 1% high and 13% for 53 coordination numbers. Between like materials the Tauc gap did no better than predicting no change. There were too few cases to judge dielectric constant κ. No formation energy or thermal conductivity was compared.", "properties": {"density": {"bar": "met", "least_change_taken_as_resolved": "10%"}, "Young's modulus": {"bar": "missed, with an error in a change of 20%, against a bar of 13% and 44% for predicting no change", "least_change_taken_as_resolved": "22%"}, "refractive index": {"bar": "missed, with an error in a change of 11%, against a bar of 3.5% and 22% for predicting no change", "least_change_taken_as_resolved": "13%"}, "mean bond length": {"bar": "missed, with an error in a change of 2.7% among films, against a bar of 2% and 22% for predicting no change", "least_change_taken_as_resolved": "4%"}, "mean coordination number": {"bar": "missed, with an error in a change of 13% (15% among films), against a bar of 10% and 69% for predicting no change", "least_change_taken_as_resolved": "17%"}}, "failed": {"Tauc gap, between like materials": "an error in a change of 29%, against a bar of 9% and 24% for predicting no change"}}, "atoms_in_the_cell": {"Ge": 40, "Sb": 32, "Te": 31}, "density_g_per_cm3": 5.687, "youngs_modulus_gpa": 33.592, "mean_coordination": 3.087, "mean_bond_length_angstrom": 2.693, "formation_energy_ev_per_atom": 0.107, "bulk_modulus_gpa": 25.434, "shear_modulus_gpa": 13.123, "failures": [], "structure_from_the_learned_potential": {"cubic_cell_side_angstrom": 14.592, "positions_angstrom": {"Ge": [[9.388, 1.883, 3.32], [8.698, 10.667, 7.452], [7.626, 9.617, 12.708], [1.361, 8.159, 13.253], [13.166, 5.785, 4.899], [2.418, 0.652, 13.971], [14.399, 1.86, 8.638], [5.826, 9.917, 3.724], [14.589, 11.081, 2.695], [4.027, 7.272, 6.014], [11.411, 0.029, 6.995], [11.162, 3.53, 10.679], [12.133, 7.961, 1.82], [6.266, 9.332, 0.2], [6.79, 9.223, 7.669], [3.064, 5.919, 4.163], [12.169, 0.594, 0.984], [10.016, 12.275, 13.42], [2.843, 9.399, 5.504], [9.795, 1.777, 7.838], [4.035, 11.448, 6.148], [13.753, 4.231, 8.365], [10.336, 13.469, 0.984], [3.252, 2.786, 2.14], [11.546, 7.077, 8.884], [6.235, 8.237, 5.456], [2.626, 13.388, 6.588], [10.658, 8.919, 10.256], [9.087, 3.638, 9.341], [14.29, 12.388, 13.77], [7.721, 12.604, 6.294], [9.948, 11.35, 9.517], [8.587, 7.854, 11.265], [12.212, 9.207, 12.238], [7.54, 1.83, 0.493], [12.688, 5.36, 10.26], [3.816, 7.396, 12.872], [4.806, 10.593, 8.282], [5.745, 2.722, 13.582], [3.452, 9.457, 3.11]], "Sb": [[7.775, 12.183, 11.864], [6.475, 14.469, 7.824], [5.784, 12.459, 4.457], [6.082, 13.149, 14.06], [0.064, 5.945, 14.116], [3.829, 5.174, 11.371], [9.835, 13.621, 5.047], [3.168, 2.845, 7.194], [2.259, 1.584, 9.659], [9.536, 8.474, 3.236], [5.054, 12.775, 9.76], [5.303, 6.848, 0.457], [7.239, 7.071, 9.084], [4.442, 6.168, 8.62], [8.143, 5.987, 13.182], [13.763, 1.109, 6.123], [2.848, 8.962, 9.188], [2.229, 13.339, 9.177], [6.647, 4.225, 11.511], [8.114, 14.374, 2.265], [13.133, 7.822, 6.78], [2.698, 7.278, 1.84], [0.481, 4.937, 11.454], [10.402, 9.296, 5.865], [7.79, 10.439, 2.042], [12.538, 1.235, 10.486], [9.549, 5.735, 7.652], [4.14, 10.945, 14.165], [11.882, 11.619, 5.182], [0.051, 2.147, 12.254], [0.957, 4.444, 5.023], [10.374, 3.854, 13.185]], "Te": [[10.1, 9.704, 14.033], [12.003, 1.66, 3.358], [8.582, 3.865, 1.761], [5.707, 3.558, 8.097], [9.104, 1.29, 13.041], [4.022, 0.73, 5.561], [14.548, 14.084, 1.172], [14.343, 8.434, 3.513], [11.793, 5.446, 2.738], [0.728, 3.088, 2.484], [0.385, 9.106, 11.024], [12.919, 2.883, 14.392], [0.381, 13.249, 5.321], [0.874, 6.114, 7.674], [4.851, 9.376, 11.536], [11.57, 11.427, 2.234], [8.759, 14.528, 9.459], [11.937, 3.931, 6.45], [8.231, 2.204, 5.682], [2.826, 11.781, 2.234], [4.835, 0.548, 12.37], [3.948, 0.346, 1.766], [12.156, 12.357, 8.257], [12.015, 6.708, 13.537], [0.96, 10.025, 7.218], [3.441, 3.866, 14.315], [7.752, 6.524, 4.244], [14.437, 9.966, 0.188], [12.273, 12.444, 12.056], [4.808, 4.018, 3.802], [1.884, 12.912, 12.546]]}}, "structure_relaxed_by_dft": {"cubic_cell_side_angstrom": 14.645, "positions_angstrom": {"Ge": [[9.317, 1.854, 3.417], [8.74, 10.579, 7.371], [7.454, 9.634, 12.61], [1.535, 7.985, 12.921], [13.169, 5.695, 4.924], [2.672, 0.847, 14.053], [14.332, 1.81, 8.71], [5.772, 10.016, 3.681], [14.457, 10.982, 2.64], [3.64, 7.78, 6.041], [11.235, 0.034, 7.15], [11.264, 3.68, 11.031], [12.018, 7.743, 1.844], [6.26, 9.411, 0.141], [6.717, 9.33, 7.691], [2.898, 6.121, 4.298], [12.314, 0.425, 1.06], [10.079, 12.138, 13.488], [2.607, 9.851, 5.186], [9.599, 1.782, 8.028], [3.94, 11.695, 6.051], [13.712, 4.182, 8.422], [10.425, 13.436, 0.955], [3.388, 2.976, 2.221], [11.742, 7.205, 8.947], [5.972, 8.409, 5.537], [2.516, 13.614, 6.571], [10.926, 9.053, 10.373], [9.373, 3.885, 9.407], [14.542, 12.363, 13.876], [7.673, 12.503, 6.308], [9.819, 11.201, 9.52], [8.848, 7.993, 11.398], [12.471, 9.492, 12.41], [7.589, 1.729, 0.553], [12.823, 5.418, 10.346], [4.027, 7.309, 12.71], [4.669, 10.643, 8.158], [5.905, 2.742, 13.666], [3.419, 9.702, 2.873]], "Sb": [[7.875, 12.21, 11.873], [6.33, 14.261, 7.86], [5.787, 12.563, 4.399], [6.163, 13.266, 14.021], [0.295, 5.914, 14.095], [4.25, 5.024, 11.187], [9.75, 13.693, 5.14], [3.262, 3.007, 7.313], [2.17, 1.63, 9.63], [9.343, 8.142, 3.204], [4.818, 12.699, 9.842], [5.264, 6.933, 0.468], [7.502, 7.257, 9.143], [5.096, 5.793, 8.534], [8.274, 6.214, 13.353], [13.584, 1.058, 6.236], [2.873, 8.675, 8.597], [2.052, 13.451, 9.158], [7.085, 4.235, 11.707], [8.22, 14.299, 2.278], [13.237, 7.799, 6.719], [2.607, 7.379, 1.866], [0.59, 4.827, 11.436], [10.376, 9.21, 5.724], [7.851, 10.334, 2.049], [12.53, 1.309, 10.696], [9.718, 5.95, 7.653], [4.232, 11.094, 13.961], [11.808, 11.644, 5.179], [0.175, 2.043, 12.3], [0.953, 4.4, 5.07], [10.534, 4.039, 13.609]], "Te": [[10.039, 9.623, 14.172], [11.958, 1.51, 3.406], [8.332, 3.826, 1.926], [5.868, 3.034, 8.541], [9.303, 1.427, 13.195], [3.683, 1.007, 5.439], [0.02, 13.927, 1.371], [14.292, 8.191, 3.333], [11.609, 5.28, 2.893], [0.812, 3.188, 2.479], [0.293, 9.077, 10.944], [13.094, 2.666, 14.494], [0.264, 13.305, 5.308], [0.756, 6.101, 7.715], [4.982, 9.283, 11.312], [11.623, 11.326, 2.262], [8.35, 0.15, 9.699], [11.896, 3.822, 6.53], [8.135, 2.189, 5.799], [3.061, 12.007, 1.798], [4.892, 0.644, 12.322], [4.284, 0.586, 1.763], [11.984, 12.444, 8.374], [12.318, 6.825, 13.726], [0.885, 10.244, 7.22], [3.605, 3.934, 14.385], [7.485, 6.511, 4.624], [0.091, 9.891, 0.14], [12.427, 12.518, 12.23], [4.853, 4.397, 3.86], [2.038, 13.103, 12.617]]}}, "run_times": ["melt and quench on a learned NEP in LAMMPS, and an anneal on PET-MAD-S 1.6, 6 runs (97 to 103 atoms): 909 to 1,128 s each on 4 vCPUs (AMD EPYC).", "r²SCAN+rVV10 relaxation in VASP, 6 runs (97 to 103 atoms): 392 to 1,558 s each on 16 vCPUs (AMD EPYC, Intel Xeon).", "r²SCAN response to a field in VASP, with no result, 3 runs: 75 to 131 s each on 16 vCPUs (AMD EPYC).", "r²SCAN+rVV10 elastic constants in VASP, 6 runs (97 to 103 atoms): 626 to 1,663 s each on 16 vCPUs (AMD EPYC, Intel Xeon).", "HSE06 levels in VASP, 4 runs (97 to 103 atoms): 142 to 355 s each on 16 vCPUs (AMD EPYC, Intel Xeon).", "r²SCAN optical spectrum in VASP, 4 runs (97 to 103 atoms): 380 to 627 s each on 16 vCPUs (AMD EPYC, Intel Xeon).", "r²SCAN response to a field in VASP (97 atoms): 4,604 s on 16 vCPUs (Intel Xeon).", "r²SCAN+rVV10 force constants in VASP (97 atoms): 760 s on 16 vCPUs (AMD EPYC)."]}